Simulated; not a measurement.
{"formula": "TiCo4Ga3", "space_group": "I4/mmm", "property": "magnetic ground state among collinear orders", "method": {"name": "r²SCAN", "program": "dft", "known_error": "On metals of V to Ni other than oxides and halides in our tests, it told rightly whether a magnet has a net moment or is an antiferromagnet in 82 of 96, made strong magnets' net moments 14% too large on average, and gave moments to 13 of 22 that have no magnetic order. Its competing phases and elements may have used any of our builds. Put on one zero, their energies agreed within 0.13 meV per atom in nine of ten, but about one magnetic run in fifty ended in another state."}, "notes": ["The moments are spins alone, and a site's is that within a sphere whose radius is about 0.4 of its atom's shortest bond.", "r²SCAN puts the magnetic metals Cr, Fe and Co too low in energy beside many of their compounds, so one that has been made can seem unstable, most of all where that element is among its competing phases.", "Plain r²SCAN's moments in the antiferromagnetic metals that we tested were about right where the measured ones are large, but 1 to 2 μB too high where those are about 2 μB or less. Plain r²SCAN also gives moments, small or large, to many metals that have no magnetic order."], "caution": "Some of these results are doubtful; see the notes after them.", "values": {"magnetic_order": "antiferromagnetic", "kind_of_order_is_decided_in_this_method": true, "net_moment_μB_per_formula_unit": 0.0, "site_moments_μB": {"Co": [0.96, -0.96]}, "list_of_orders": [{"order": "spins opposed in none of the Co–Co pairs at 2.85 Å, half at 2.87 Å and none at 2.94 Å", "energy_meV_per_magnetic_atom": -29}, {"order": "the ground state's order (spins opposed in all of the Co–Co pairs at 2.85 Å, none at 2.87 Å and all at 2.94 Å)", "energy_meV_per_magnetic_atom": -28}, {"order": "spins opposed in none of the Co–Co pairs at 2.85 Å, none at 2.87 Å and all at 2.94 Å", "energy_meV_per_magnetic_atom": -7.1}, {"order": "spins opposed in all of the Co–Ti pairs at 2.51 Å, all of the Co–Co pairs at 2.85 Å, none at 2.87 Å and none at 2.94 Å (0.3 μB on Ti)", "energy_meV_per_magnetic_atom": -2.5}, {"order": "parallel spins (0.3 μB on Ti and 0.7 μB on Co)", "energy_meV_per_magnetic_atom": 0}]}, "structure": {"cell": {"a": 4.118, "c": 11.312}, "sites": [["Ti", "2a", 0, 0, 0], ["Co", "8g", 0, 0.5, 0.1271], ["Ga", "2b", 0, 0, 0.5], ["Ga", "4e", 0, 0, 0.2494]], "relaxed_in": "r²SCAN", "starting_structure": "a calculated one from the Alexandria database"}, "ground_state": {"method": "r²SCAN", "program": "dft", "energy_above_hull_meV_per_atom": 5}, "notes_on_the_results": {"notes": ["By their coarse meshes of k-points, the list's energies can be several meV off.", "Spins are opposed in all of the Co–Co pairs at 2.78 Å and in all at 2.87 Å. The spins form alternating (001) layers, 2.9 Å apart.", "This is the lowest state found from 16 collinear starts. The list's distances and energies, per Co, are from rougher runs with fewer k-points, on the structure relaxed from parallel spins. With the two compared states relaxed and with the full k-points, this state lies 40 meV per Co below parallel spins. The order that is lowest in the list ends 0.9 meV per Co above this one. The list leaves out further states, from +14.2 up."]}}